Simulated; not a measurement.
{"formula": "Co2Ni3As2", "space_group": "Ibam", "property": "altermagnetism and spin splitting", "method": {"name": "r²SCAN", "program": "dft", "known_error": "Its classing of a given order agreed with a second analysis for all 137 antiferromagnets in our tests, so it is as sure as the calculated order and structure."}, "notes": ["In the calculated order, spins are opposed in all of the Co–Co pairs at 2.59 Å and in none at 2.86 Å. The real crystal's pattern can be another.", "The remaining notes are on the crystal's structure and ground state.", "r²SCAN puts the magnetic metals Cr, Fe and Co too low in energy beside many of their compounds, so one that has been made can seem unstable, most of all where that element is among its competing phases.", "r²SCAN can give a metal moments that are too large, or that the real one lacks, and can choose the wrong order."], "structure": {"cell": {"a": 5.652, "b": 11.088, "c": 5.184}, "sites": [["Co", "8g", 0, 0.231, 0.25], ["Ni", "4a", 0, 0, 0.25], ["Ni", "8j", 0.1735, 0.4069, 0], ["As", "8j", 0.2315, 0.6233, 0]], "relaxed_in": "r²SCAN", "starting_structure": "a calculated one, made by putting other elements into a structure from the Materials Project or the Crystallography Open Database and relaxing it with the learned potential PET-OMat"}, "values": {"is_altermagnet": false, "largest_spin_moment_within_a_sphere_μB": 1.07, "best_other_order_less_best_altermagnet_meV_per_magnetic_atom": -27}, "ground_state": {"method": "r²SCAN", "program": "dft", "energy_above_hull_meV_per_atom": 110, "magnetic_order": "antiferromagnetic"}, "notes_on_the_results": {"notes": ["It isn't an altermagnet, since a translation takes one spin's atoms to the other's, which makes the two spins' bands the same at every k-point. Of the orders that were searched, the best altermagnet lies 27 meV per Co higher. That compares the best order of each sort on the structure and k-points of the search's rougher runs, and so leaves out what each gains by relaxing. The two oppose about the same shares of the near pairs of spins, so a list of orders by those shares may show them as one."]}}